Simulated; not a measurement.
{"formula": "LaPO4", "space_group": "P2_1/c", "property": "band gap", "method": {"name": "HSE06, without phonons or spin–orbit coupling, but for the values that name the coupling", "program": "dft"}, "notes": ["HSE06's band edges were sought on its k-mesh, at points where the ground state's bands lie at or near their edges, and where its own levels pointed to a narrower gap. So a place that symmetry doesn't fix is usually taken from those bands, and is only rough.", "Coordinates of k are in the reciprocal axes of the conventional cell."], "caution": "The crystal's structure or ground state is in some doubt; see the notes after the results.", "values": {"band_gap_eV": 7.49, "gap_type": "indirect", "valence_top_at": "zone-boundary point k = (0.5, 0, 0)", "conduction_bottom_at": "near k = (0, 0.33, 0)", "least_direct_gap_eV": 7.6, "least_direct_gap_at": "Γ", "band_gap_with_spin_orbit_eV": 7.46}, "measured": ["Measured: band gap 8.7 eV.", "Measured: optical gap 8.0 eV (host exciton creation energy near 10 K)."], "structure": {"cell": {"a": 6.511, "b": 7.098, "c": 8.299, "beta": 126.42}, "sites": [["La", "4e", 0.1818, 0.16, 0.2826], ["P", "4e", 0.3078, 0.6637, 0.1953], ["O", "4e", 0.1172, 0.6694, 0.6194], ["O", "4e", 0.1959, 0.5078, 0.2507], ["O", "4e", 0.3292, 0.6074, 0.0264], ["O", "4e", 0.4187, 0.215, 0.1291]], "relaxed_in": "r²SCAN", "starting_structure": "a measured one from the Crystallography Open Database"}, "ground_state": {"method": "r²SCAN", "program": "dft", "energy_above_hull_meV_per_atom": 0, "band_gap_eV": 5.37, "magnetic_order": "none"}, "notes_on_the_results": {"notes": ["The gap with spin–orbit coupling is HSE06's, less the 0.03 eV that the coupling takes from the gap in r²SCAN on this structure.", "The remaining notes are on the crystal's structure and ground state.", "Only estimates put some other structures of this formula higher, so one may still be lower. They rest partly on a stored DFT result in the DFT code's r²SCAN, and partly on structures that a learned potential relaxed, and DFT didn't."], "on_the_method": {"known_error": "In our tests on 19 crystals other than halides to which it gave over 6 eV, HSE06 missed the measured gap, mostly an edge of absorption, by 0.65 eV on average, and was usually too narrow."}}, "run_times": {"this_property": ["HSE06 single point with band energies (24 atoms, 3×3×3 k-mesh, bands at 2 k-points): 1.7 min on 16 vCPUs (Intel Xeon).", "r²SCAN+SOC single point with band energies (24 atoms, 36 k-points, with a search for the band edges): 7.0 min on 16 vCPUs (AMD EPYC).", "Together these used 2.3 vCPU-hours.", "Of these, the runs added for a study of the band edges with spin–orbit coupling used 1.9 vCPU-hours."]}}